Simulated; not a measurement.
{"formula": "Sc2Mg3Ni2", "space_group": "Cmmm", "property": "optical response and colour of a metal", "method": {"name": "r²SCAN", "program": "dft", "known_error": "In our tests on 21 metals, its reflectance near 633 nm missed the measured one by 4 percentage points in the median, but by 19 to 28 in copper, TiN and AuAl₂, and in an earlier test by 38 in VN."}, "notes": ["The spectrum is that of independent particles, without local fields or spin–orbit coupling. The free electrons' damping isn't calculated, but taken as 0.1 eV. The transitions between bands are smeared by 0.1 eV, and their lifetimes, which would smooth peaks and dips, are left out.", "A reflectance is a flat surface's at normal incidence, and the colour is that of its mirror reflection in daylight. They and ε are means over polarisations. The film is free-standing and has that mean ε, and the sunlight is AM1.5G. The sphere is far smaller than the wavelength, and a value for a range is a mean over photon energy.", "The lowest plasmon is taken as the first energy at which ε₁ rises through zero with an ε₂ under 2, or under 5 if that zero is sharp. The strongest peak of energy loss can lie far higher. Over 8 eV ε₁ often grazes zero, so the plasmon can be many eV wide, and another zero could have counted. Its energy hasn't been tested against measurement."], "values": {"unscreened_plasma_energy_of_free_electrons_eV": 4.51, "least_unscreened_plasma_energy_over_polarisations_eV": 3.87, "polarisation_of_plasmon_and_onset": "along a", "lowest_plasmon_eV": 12.1, "interband_onset_eV": null, "reflectance_percent": {"450 nm": 61, "550 nm": 64, "633 nm": 64, "650 nm": 64}, "permittivity_at_633_nm": {"ε1": -7.6, "ε2": 21}, "interband_ε2": {"0.5 eV": 57, "0.75 eV": 44, "1 eV": 48, "1.25 eV": 39, "1.5 eV": 26, "2 eV": 21, "3 eV": 11, "5 eV": 3.4}, "plasmonic_quality_−ε1/ε2_at_633_nm": 0.36, "colour_CIELAB": {"L*": 84, "a*": -1, "b*": 3, "C*": 3}, "sunlight_absorbed_by_an_opaque_piece_percent": 33, "daylight_through_a_10_nm_film_percent": 22, "width_of_hyperbolic_range_eV": 0.0, "absorption_of_a_small_sphere_in_water_um2_per_um3": {"400 to 700 nm": 16, "700 to 1350 nm": 4.3}, "mean_interband_ε2_from_800_to_2500_nm": 42}, "structure": {"cell": {"a": 3.717, "b": 21.219, "c": 3.392}, "sites": [["Sc", "4i", 0, 0.1809, 0], ["Mg", "2a", 0, 0, 0], ["Mg", "4j", 0, 0.4146, 0.5], ["Ni", "4j", 0, 0.2869, 0.5]], "relaxed_in": "r²SCAN", "starting_structure": "a calculated one, made by putting other elements into a structure from the Materials Project or the Crystallography Open Database and relaxing it with the learned potential PET-OMat"}, "ground_state": {"method": "r²SCAN", "program": "dft", "energy_above_hull_meV_per_atom": 0, "magnetic_order": "none"}, "notes_on_the_results": {"notes": ["The free electrons' plasma energy is 4.51 eV (5.0 along a, 3.9 along b and 4.7 along c). The plasmon is given for light polarised along a, where the crystal conducts best. With the transitions between bands, the lowest plasmon lies at 12.10 eV, where that polarisation's ε₁ rises through zero and ε₂, with the free electrons' part, is 0.40.", "For light polarised along a, the ε₂ of the transitions between bands is already over 1 at 0.3 eV, the lowest energy that is looked at, so no onset is given. A clear window, in which it stays under 1 just above the plasmon, is looked for only where the plasmon lies under 5 eV.", "At 633 nm, by axis, ε is −7.3 + 25i along a, −1.4 + 23i along b and −14 + 15i along c. Depending on the polarisation, it reflects 63% along a, 57% along b and 71% along c, a contrast of 14 points.", "The absorption of a small sphere of it in water has no strong, clear peak between 0.5 and 5 eV, but rises to 156 μm² per μm³ by 5 eV. The sphere's plasmon needs ε₁ near −3.5 and a small ε₂.", "From 1.00 eV to 1.09 eV, ε₁ is negative for one polarisation and positive for another, and that is the widest of several such stretches. But to count as hyperbolic it has to be larger in size than ε₂ in both, and no such range is 0.05 eV wide. Within that stretch it comes nearest at 1.04 eV, where ε is −11 + 50i along a, 0.70 + 38i along b and −21 + 62i along c."]}, "run_times": {"this_property": ["r²SCAN single point with independent-particle optics (7 atoms, 440 k-points, 220-point k-mesh for the optics, 106 bands, k·p interpolation between the k-points): 1.9 min on 4 vCPUs (AMD EPYC)."]}}